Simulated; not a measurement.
{"formula": "CaCrFeP2", "space_group": "I-4m2", "property": "plasma frequency and Fermi velocity", "method": {"name": "r²SCAN", "program": "The DFT code and BoltzTraP2 26.3.1", "known_error": "In our tests on 28 metals, its plasma frequencies missed the measured ones by 13% in the median and were mostly too high, most of all in the magnets Fe and FeSn, at 1.7 and 2.6 times the measured."}, "notes": ["BoltzTraP2 interpolated the bands from 315 irreducible k-points. The sums over the Fermi surface are at 300 K, without spin–orbit coupling. The plasma frequency is Drude's, unscreened. All electrons are taken to have one mean free path λ, which isn't calculated. Correlations that make electrons heavier are left out.", "These are the figures of the magnetic order that is given, and can change much with that order.", "The remaining notes are on the crystal's structure and ground state.", "r²SCAN puts the magnetic metals Cr, Fe and Co too low in energy beside many of their compounds, so one that has been made can seem unstable, most of all where that element is among its competing phases.", "r²SCAN can give a metal moments that are too large, or that the real one lacks, and can choose the wrong order."], "structure": {"cell": {"a": 3.928, "c": 10.682}, "sites": [["Ca", "2a", 0, 0, 0], ["Cr", "2c", 0, 0.5, 0.25], ["Fe", "2d", 0, 0.5, 0.75], ["P", "4e", 0, 0, 0.3647]], "relaxed_in": "r²SCAN", "starting_structure": "a calculated one from the Alexandria database"}, "values": {"plasma_frequency_eV": 1.6, "rms_fermi_velocity_1e5_m_per_s": 2.96, "resistivity_times_mean_free_path_1e-16_ohm_m2": 61.9, "lowest_plasma_frequency_eV": 0.73, "highest_plasma_frequency_eV": 1.89, "resistivity_times_mean_free_path_along_best_axis_1e-16_ohm_m2": 45.1, "resistivity_times_mean_free_path_along_worst_axis_1e-16_ohm_m2": 238}, "ground_state": {"method": "r²SCAN", "program": "dft", "energy_above_hull_meV_per_atom": 74, "magnetic_order": "antiferromagnetic"}, "notes_on_the_results": {"notes": ["The plasma frequency is 1.89 eV in the ab plane and 0.73 along c, with a root mean square of 1.60. On their own k-mesh, these sums have 0.18 states per eV and atom at the Fermi level.", "The resistivity times λ is 45.1 × 10⁻¹⁶ Ω m² in the ab plane and 238 along c, with a harmonic mean of 61.9."]}, "run_times": {"this_property": ["r²SCAN single point with band energies, 5 runs (10 atoms, 600 k-points, spin-polarised): from 15 s (bands at 56 k-points) to 28 s (bands at 132 k-points) on 16 vCPUs (AMD EPYC), summing to 1.9 min.", "BoltzTraP2, band interpolation and Boltzmann transport, 3 runs (10 atoms, 12 bands): from 3 s (56 irreducible k-points) to 4 s (315 irreducible k-points) on 4 vCPUs (Intel Xeon), summing to 10 s.", "Together these used 32 vCPU-minutes."]}}